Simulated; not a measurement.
{"formula": "TiTa(PO4)3", "space_group": "R3c", "property": "phonon spectrum", "method": {"name": "harmonic phonons by finite displacements in r²SCAN", "program": "The DFT code for the forces and phonopy 4.13 for the interpolation, with our own scripts for the force constants and sums", "known_error": "In our tests of r²SCAN on insulators without moments, the highest optical frequency at Γ, without any longitudinal shift, was typically 1.3% from the measured one (91 crystals) and the entropy at 298 K 1.2% (62), with nine in ten within about 6 and 4%, but one soft polar mode was 30% too low."}, "notes": ["The force constants are from frozen waves at 4 distinct wavevectors, on a superlattice that is at least 17 Å across.", "The LO–TO splitting is from Born charges and ε∞ found by perturbation theory with r²SCAN.", "The sums over the modes are given whether or not the crystal survives to each temperature, and leave out anharmonicity and thermal expansion.", "An instability between the calculated wavevectors could be missed, as could a weak one to a uniform strain.", "The Debye temperature is that of a Debye spectrum with the same mean frequency, and can lie far from the usual one, which rests on the sound waves.", "The dispersion's lines are in the reciprocal axes of the conventional cell, and run from Γ up to the wave that doubles the primitive cell. A point with * is interpolated, which is least sure for the lowest branches, and can make a real mode imaginary. At ζ = 0 the longitudinal modes have their shift for that direction. Only the lowest and the highest modes are listed, and … stands for the rest.", "Wavevectors q are in the reciprocal axes of the conventional cell.", "The values leave out spin–orbit coupling.", "The remaining notes are on the crystal's structure and ground state.", "In a wide-gap oxide of Ti, V, Nb, Ta, Mo or W, the gap in r²SCAN is typically 0 to 15% below the measured edge of absorption, by our tests."], "structure": {"cell": {"a": 8.615, "c": 22.071}, "sites": [["Ti", "6a", 0, 0, 0.002], ["Ta", "6a", 0, 0, 0.2195], ["P", "18b", 0.0071, 0.2853, 0.1095], ["O", "18b", 0.0341, 0.1984, 0.054], ["O", "18b", 0.0286, 0.2011, 0.7679], ["O", "18b", 0.1656, 0.4698, 0.8327], ["O", "18b", 0.1692, 0.4693, 0.1195]], "relaxed_in": "r²SCAN", "starting_structure": "a calculated one from the Materials Project"}, "values": {"has_imaginary_modes": false, "highest_frequency_cm-1": 1279, "optical_frequencies_at_gamma_cm-1": [40, 40, 41, 114, 114, 122, 132, 132, 137, 140, 140, 152, 152, 153, 164, 180, 183, 185, 185, 208, 212, 212, 231, 231, 248, 248, 251, 269, 269, 270, 278, 278, 289, 307, 307, 308, 319, 319, 320, 324, 330, 330, 357, 357, 377, 377, 382, 410, 410, 416, 421, 421, 440, 443, 443, 447, 456, 544, 544, 563, 564, 565, 565, 582, 582, 591, 595, 595, 600, 629, 631, 631, 659, 659, 663, 945, 945, 954, 963, 963, 1003, 1003, 1010, 1017, 1017, 1052, 1052, 1055, 1055, 1059, 1094, 1094, 1097, 1097, 1097, 1129, 1227, 1239, 1279], "frequencies_at_zone_boundary_cm-1": {"q = (1/2, 0, 1/2)": [28, 28, 62, 62, 80, 80, 97, 97, 110, 110, 120, 120, 145, 145, 166, 166, 170, 170, 187, 187, 200, 200, 205, 205, 222, 222, 232, 232, 247, 247, 260, 260, 268, 268, 284, 284, 303, 303, 312, 312, 327, 327, 335, 335, 358, 358, 372, 372, 399, 399, 410, 410, 423, 423, 433, 433, 437, 437, 450, 450, 554, 554, 567, 567, 576, 576, 578, 578, 590, 590, 595, 595, 640, 640, 642, 642, 657, 657, 953, 953, 957, 957, 985, 985, 1011, 1011, 1029, 1029, 1052, 1052, 1055, 1055, 1095, 1095, 1097, 1097, 1110, 1110, 1224, 1224, 1263, 1263], "q = (0, 0, 3/2)": [55, 55, 81, 81, 81, 81, 100, 100, 100, 100, 122, 122, 150, 150, 150, 150, 160, 160, 195, 195, 205, 205, 205, 205, 217, 217, 239, 239, 239, 239, 266, 266, 266, 266, 285, 285, 313, 313, 314, 314, 314, 314, 336, 336, 336, 336, 396, 396, 396, 396, 407, 407, 429, 429, 429, 429, 442, 442, 450, 450, 564, 564, 564, 564, 566, 566, 584, 584, 584, 584, 594, 594, 646, 646, 646, 646, 653, 653, 952, 952, 952, 952, 1003, 1003, 1011, 1011, 1011, 1011, 1053, 1053, 1053, 1053, 1096, 1096, 1096, 1096, 1111, 1111, 1217, 1217, 1271, 1271], "q = (0, 1/2, 1)": [63, 67, 68, 70, 74, 84, 85, 103, 104, 106, 108, 117, 124, 127, 130, 150, 152, 164, 173, 176, 194, 212, 215, 221, 226, 228, 234, 243, 245, 261, 263, 274, 275, 276, 297, 298, 299, 301, 313, 316, 320, 328, 329, 331, 333, 357, 368, 374, 395, 396, 398, 408, 418, 424, 429, 439, 439, 442, 447, 452, 546, 558, 559, 566, 577, 578, 580, 582, 583, 587, 595, 599, 634, 635, 643, 655, 658, 659, 945, 946, 949, 966, 990, 995, 1009, 1010, 1022, 1026, 1051, 1055, 1057, 1058, 1094, 1097, 1100, 1101, 1103, 1110, 1212, 1226, 1262, 1268]}, "dispersion_cm-1": {"(ζ, 0, 0)": {"ζ = 0": [0, 0, 0, 40, 40, 41, 114, 114, 122, 132, 132, 137, 140, 141, 152, 152, 153, 164, 180, 183, "…", 1129, 1227, 1227, 1239, 1279], "ζ = 3/4*": [44, 47, 65, 65, 77, 79, 94, 97, 116, 119, 123, 126, 126, 141, 148, 160, "…", 1117, 1210, 1225, 1267, 1269], "ζ = 3/2": [63, 67, 68, 70, 74, 84, 85, 103, 104, 106, 108, 117, 124, 127, 130, "…", 1110, 1212, 1226, 1262, 1268]}, "(ζ, ζ, 0)": {"ζ = 0": [0, 0, 0, 40, 40, 41, 114, 114, 122, 132, 132, 137, 140, 141, 152, 152, 153, 164, 180, 183, "…", 1129, 1227, 1227, 1239, 1279], "ζ = 1/3*": [34, 43, 67, 71, 72, 76, 86, 91, 98, 114, 117, 126, 133, 146, 150, "…", 1108, 1219, 1225, 1262, 1266], "ζ = 1/2": [63, 67, 69, 70, 74, 84, 85, 103, 104, 106, 108, 117, 124, 127, 130, "…", 1110, 1212, 1226, 1262, 1268]}, "(0, 0, ζ)": {"ζ = 0": [0, 0, 0, 40, 40, 41, 114, 114, 123, 132, 132, 137, 140, 140, 152, 152, 155, 164, 180, 183, 185, 185, 208, "…", 1128, 1186, 1227, 1271, 1279], "ζ = 3/4*": [37, 43, 43, 50, 67, 67, 103, 103, 122, 126, 126, 131, 135, 135, 149, 161, 161, 175, 176, 194, 194, 194, "…", 1123, 1196, 1227, 1270, 1275], "ζ = 3/2": [55, 55, 81, 81, 81, 81, 100, 100, 100, 100, 122, 122, 150, 150, 150, 150, 160, 160, 195, 195, 205, 205, 205, 205, 217, 217, 239, 239, 239, 239, 266, 266, 266, 266, 285, 285, 313, 313, 314, 314, 314, 314, 336, 336, 336, 336, "…", 1053, 1053, 1053, 1053, 1096, 1096, 1096, 1096, 1111, 1111, 1217, 1217, 1271, 1271]}}, "density_of_states": {"bin_width_cm-1": 100, "percent_of_modes": [8, 13, 15, 13, 10, 12, 6, 0, 0, 6, 11, 2, 4]}, "mean_frequency_cm-1": 507, "mean_frequency_by_element_cm-1": {"Ti": 331, "Ta": 189, "P": 653, "O": 512}, "debye_temperature_of_the_mean_frequency_K": 973, "widest_gap_cm-1": 281, "branch_groups": [{"branches": 60, "range_cm-1": [0, 464], "kinetic_energy_percent": {"O": 74}}, {"branches": 12, "range_cm-1": [544, 602], "kinetic_energy_percent": {"O": 52, "P": 41}}, {"branches": 6, "range_cm-1": [629, 663], "kinetic_energy_percent": {"O": 62, "P": 32}}, {"branches": 4, "range_cm-1": [944, 966], "kinetic_energy_percent": {"O": 68, "P": 32}}, {"branches": 6, "range_cm-1": [979, 1030], "kinetic_energy_percent": {"O": 66, "P": 34}}, {"branches": 4, "range_cm-1": [1050, 1059], "kinetic_energy_percent": {"O": 61, "P": 39}}, {"branches": 6, "range_cm-1": [1094, 1129], "kinetic_energy_percent": {"O": 96}}, {"branches": 2, "range_cm-1": [1186, 1227], "kinetic_energy_percent": {"O": 71, "P": 29}}, {"branches": 2, "range_cm-1": [1239, 1279], "kinetic_energy_percent": {"O": 67, "P": 33}}], "zero_point_energy_meV_per_atom": 94.3, "vibrational_free_energy_meV_per_atom": {"50 K": 94, "100 K": 93, "200 K": 85, "298 K": 71, "600 K": -1, "1000 K": -148}, "vibrational_entropy_J_per_K_mol_atoms": {"50 K": 1.3, "100 K": 4.2, "200 K": 10.6, "298 K": 16.2, "600 K": 29.4, "1000 K": 40.9}, "isochoric_heat_capacity_J_per_K_mol_atoms": {"50 K": 2.5, "100 K": 6.3, "200 K": 12.2, "298 K": 15.9, "600 K": 21.3, "1000 K": 23.4}, "isochoric_specific_heat_at_298_K_J_per_g_K": 0.527, "mean_on_site_force_constant_N_per_m": {"Ti": 395, "Ta": 599, "P": 996, "O": 365}, "rms_displacement_along_one_axis_at_298_K_Å": {"Ti": 0.069, "Ta": 0.063, "P": 0.073, "O": 0.12}, "rms_displacement_along_one_axis_at_0_K_Å": {"Ti": 0.039, "Ta": 0.028, "P": 0.039, "O": 0.063}, "rms_displacement_by_axis_at_298_K_Å": {"Ti": {"c": 0.071, "perpendicular to c": 0.068}, "Ta": {"c": 0.066, "perpendicular to c": 0.062}, "P": {"c": 0.078, "perpendicular to c": 0.071}, "O": {"c": 0.121, "perpendicular to c": 0.12}}}, "ground_state": {"method": "r²SCAN", "program": "dft", "energy_above_hull_meV_per_atom": 0, "magnetic_order": "none"}, "notes_on_the_results": {"notes": ["The optical frequencies at Γ are without the shift of the longitudinal modes, which takes none above the highest.", "The zone's boundary is listed only where a wave doubles the cell. The softest mode there has 72% of its kinetic energy on O, 15% on P and 10% on Ta. O moves furthest."]}, "run_times": {"this_property": ["r²SCAN single point (34 atoms, 4×4×4 k-mesh): 49 s on 4 vCPUs (AMD EPYC).", "r²SCAN single point, 153 runs: from 20 s (34 atoms, 4×4×4 k-mesh) to 88 s (68 atoms, 32 k-points) on 16 vCPUs, summing to 1.7 h.", "r²SCAN DFPT permittivity and Born charges with their ground state (34 atoms, 25 k-points, further k-points of its own for the field's response): 25 s on 16 vCPUs (AMD EPYC).", "phonopy, phonon spectrum and thermal properties from given force constants (34 atoms): 10 s on 4 vCPUs (AMD EPYC).", "phonopy, phonon density of states from given force constants (34 atoms): 4 s on 4 vCPUs (AMD EPYC).", "phonopy, phonon dispersion from given force constants (34 atoms): 2 s on 4 vCPUs (AMD EPYC).", "Together these used 28 vCPU-hours."]}}